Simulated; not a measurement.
{"formula": "ZrTiRu", "space_group": "Imma", "property": "plasma frequency and Fermi velocity", "method": {"name": "r²SCAN", "program": "The DFT code and BoltzTraP2 26.3.1", "known_error": "In our tests on 28 metals, its plasma frequencies missed the measured ones by 13% in the median and were mostly too high, most of all in the magnets Fe and FeSn, at 1.7 and 2.6 times the measured."}, "notes": ["BoltzTraP2 interpolated the bands from 749 irreducible k-points. The sums over the Fermi surface are at 300 K, without spin–orbit coupling. The plasma frequency is Drude's, unscreened. All electrons are taken to have one mean free path λ, which isn't calculated. Correlations that make electrons heavier are left out."], "structure": {"cell": {"a": 5.483, "b": 5.494, "c": 6.946}, "sites": [["Zr", "4e", 0, 0.25, 0.6362], ["Ti", "4c", 0.25, 0.25, 0.25], ["Ru", "4a", 0, 0, 0]], "relaxed_in": "r²SCAN", "starting_structure": "a calculated one from the Alexandria database"}, "values": {"plasma_frequency_eV": 3.0, "rms_fermi_velocity_1e5_m_per_s": 2.4, "resistivity_times_mean_free_path_1e-16_ohm_m2": 14.7, "lowest_plasma_frequency_eV": 2.67, "highest_plasma_frequency_eV": 3.18, "resistivity_times_mean_free_path_along_best_axis_1e-16_ohm_m2": 13.8, "resistivity_times_mean_free_path_along_worst_axis_1e-16_ohm_m2": 16.5}, "ground_state": {"method": "r²SCAN", "program": "dft", "energy_above_hull_meV_per_atom": 67, "magnetic_order": "none"}, "notes_on_the_results": {"notes": ["The plasma frequency is 3.18 eV along b, 3.11 along c and 2.67 along a, with a root mean square of 3.00. On their own k-mesh, these sums have 1.04 states per eV and atom at the Fermi level.", "The resistivity times λ is 13.8 × 10⁻¹⁶ Ω m² along b, 14.1 along c and 16.5 along a, with a harmonic mean of 14.7."]}, "run_times": {"this_property": ["r²SCAN single point with band energies (6 atoms, 432 k-points, bands at 125 k-points): 12 s on 4 vCPUs (AMD EPYC).", "r²SCAN single point with band energies, 4 runs (6 atoms, 432 k-points): from 8 s (bands at 320 k-points) to 12 s (bands at 749 k-points) on 16 vCPUs (AMD EPYC), summing to 38 s.", "BoltzTraP2, band interpolation and Boltzmann transport, 3 runs (6 atoms, 7 bands): from 5 s (125 irreducible k-points) to 6 s (749 irreducible k-points) on 4 vCPUs (AMD EPYC), summing to 16 s.", "Together these used 12 vCPU-minutes."]}}